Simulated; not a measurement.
{"series": "surface segregation, as the dopant changes (its sublattice: anion sites; crystal: GaN; face: (0001)-2×2 with N adatoms; cover: H)", "what_changes": "the dopant", "about": "These values are gathered from the members' own records, and the series may have further members that aren't given here. A pair of members is compared in the methods that have both. The methods disagree on it if two put it in opposite orders, each by more than any stated margin, and it's otherwise too close to tell if one is within that margin. Signs are counted likewise. A percentage is null where the mean size is within the margin. Agreement between methods doesn't show that they're right.", "quantities": [{"quantity": "the segregation energy from a deep layer to the lowest site in the outermost layer of the atoms that it replaces, with any cover left in place, in eV", "methods_and_checks": ["Plane-wave PAW DFT on slabs in the DFT code, with no zero-point terms. The structures were relaxed with r²SCAN+rVV10, and any other method is a single point on those. This sort of step missed our check against measurements. Against 6 measured segregation enthalpies on Si(001) and Ge(001), r²SCAN+rVV10 was off by 0.29 eV on average (53% of their mean size), and too low in 4. On the same structures the error was 0.30 eV (53%) in HSE06-D3(BJ), 0.26 eV (47%) in rev-vdW-DF2, 0.28 eV (51%) in RPBE. Of 9 differences over 0.3 eV between those cases, r²SCAN+rVV10 had the right sign in 8, and was off by 0.39 eV (72%) on average. The references are all one laboratory's, from growth that may not have reached equilibrium, and no compound was checked. RPBE has no dispersion term, so can put a state that dispersion binds, as it does a large adsorbed molecule, far too high. The methods' agreement is therefore also counted without it. "], "members": [{"member": "As", "r²SCAN+rVV10": -3.13, "HSE06-D3(BJ)": -2.96, "rev-vdW-DF2": -3.06, "RPBE": -3.15, "ωB97M-V": -3.2}, {"member": "C", "note": "Its own record lists a doubt.", "r²SCAN+rVV10": -0.87, "HSE06-D3(BJ)": -1.04, "rev-vdW-DF2": -0.61, "RPBE": -0.65}, {"member": "O", "note": "Its own record lists a doubt.", "r²SCAN+rVV10": -0.5, "HSE06-D3(BJ)": -0.72, "rev-vdW-DF2": -0.36, "RPBE": -0.28}, {"member": "P", "r²SCAN+rVV10": -2.34, "HSE06-D3(BJ)": -2.2, "rev-vdW-DF2": -2.23, "RPBE": -2.28, "ωB97M-V": -2.46}, {"member": "S", "note": "Its own record lists a doubt.", "r²SCAN+rVV10": -1.88, "HSE06-D3(BJ)": -2.0, "rev-vdW-DF2": -1.62, "RPBE": -1.92}, {"member": "Sb", "note": "Its own record lists a doubt.", "r²SCAN+rVV10": -5.81, "HSE06-D3(BJ)": -5.5, "rev-vdW-DF2": -5.56, "RPBE": -5.72, "ωB97M-V": -5.81}], "agreement": {"margin": 0.03, "all methods but RPBE": {"on_each_member's_sign": {"agree": 6, "disagree": 0}, "on_each_pair's_order": {"agree": 15, "disagree": 0}}, "all methods": {"on_each_member's_sign": {"agree": 6, "disagree": 0}, "on_each_pair's_order": {"agree": 15, "disagree": 0}}, "HSE06-D3(BJ) against r²SCAN+rVV10": {"on_each_member's_sign": {"agree": 6, "disagree": 0}, "on_each_pair's_order": {"agree": 15, "disagree": 0}, "mean_difference": 0.0183, "mean_absolute_difference_as_percent_of_the_mean_size": 7.8, "mean_absolute_difference_in_changes_between_members_as_percent_of_their_mean_size": 11.6}, "rev-vdW-DF2 against r²SCAN+rVV10": {"on_each_member's_sign": {"agree": 6, "disagree": 0}, "on_each_pair's_order": {"agree": 15, "disagree": 0}, "mean_difference": 0.182, "mean_absolute_difference_as_percent_of_the_mean_size": 7.5, "mean_absolute_difference_in_changes_between_members_as_percent_of_their_mean_size": 4.5}, "ωB97M-V against r²SCAN+rVV10": {"on_each_member's_sign": {"agree": 3, "disagree": 0}, "on_each_pair's_order": {"agree": 3, "disagree": 0}, "mean_difference": -0.0633, "mean_absolute_difference_as_percent_of_the_mean_size": 1.7, "mean_absolute_difference_in_changes_between_members_as_percent_of_their_mean_size": 3.5}, "RPBE against r²SCAN+rVV10": {"on_each_member's_sign": {"agree": 6, "disagree": 0}, "on_each_pair's_order": {"agree": 15, "disagree": 0}, "mean_difference": 0.0883, "mean_absolute_difference_as_percent_of_the_mean_size": 4.5, "mean_absolute_difference_in_changes_between_members_as_percent_of_their_mean_size": 6.1}}}, {"quantity": "the segregation energy from a deep layer to the lowest site in the second outermost layer of the atoms that it replaces, with any cover left in place, in eV", "methods_and_checks": ["Plane-wave PAW DFT on slabs in the DFT code, with no zero-point terms. The structures were relaxed with r²SCAN+rVV10, and any other method is a single point on those. This sort of step missed our check against measurements. Against 6 measured segregation enthalpies on Si(001) and Ge(001), r²SCAN+rVV10 was off by 0.29 eV on average (53% of their mean size), and too low in 4. On the same structures the error was 0.30 eV (53%) in HSE06-D3(BJ), 0.26 eV (47%) in rev-vdW-DF2, 0.28 eV (51%) in RPBE. Of 9 differences over 0.3 eV between those cases, r²SCAN+rVV10 had the right sign in 8, and was off by 0.39 eV (72%) on average. The references are all one laboratory's, from growth that may not have reached equilibrium, and no compound was checked. RPBE has no dispersion term, so can put a state that dispersion binds, as it does a large adsorbed molecule, far too high. The methods' agreement is therefore also counted without it. "], "members": [{"member": "As", "r²SCAN+rVV10": -3.85, "HSE06-D3(BJ)": -3.86, "rev-vdW-DF2": -3.45, "RPBE": -3.39, "ωB97M-V": -3.98}, {"member": "C", "note": "Its own record lists a doubt.", "r²SCAN+rVV10": -0.91, "HSE06-D3(BJ)": -0.84, "rev-vdW-DF2": -0.88, "RPBE": -0.85}, {"member": "O", "note": "Its own record lists a doubt.", "r²SCAN+rVV10": -0.7, "HSE06-D3(BJ)": -0.78, "rev-vdW-DF2": -0.62, "RPBE": -0.54}, {"member": "P", "r²SCAN+rVV10": -3.17, "HSE06-D3(BJ)": -3.19, "rev-vdW-DF2": -2.78, "RPBE": -2.71, "ωB97M-V": -3.31}, {"member": "S", "note": "Its own record lists a doubt.", "r²SCAN+rVV10": -2.97, "HSE06-D3(BJ)": -3.14, "rev-vdW-DF2": -2.52, "RPBE": -2.77}, {"member": "Sb", "note": "Its own record lists a doubt.", "r²SCAN+rVV10": -6.52, "HSE06-D3(BJ)": -6.28, "rev-vdW-DF2": -6.17, "RPBE": -6.53, "ωB97M-V": -6.59}], "agreement": {"margin": 0.03, "all methods but RPBE": {"on_each_member's_sign": {"agree": 6, "disagree": 0}, "on_each_pair's_order": {"agree": 15, "disagree": 0}}, "all methods": {"on_each_member's_sign": {"agree": 6, "disagree": 0}, "on_each_pair's_order": {"agree": 14, "disagree": 1}}, "HSE06-D3(BJ) against r²SCAN+rVV10": {"on_each_member's_sign": {"agree": 6, "disagree": 0}, "on_each_pair's_order": {"agree": 15, "disagree": 0}, "mean_difference": 0.005, "mean_absolute_difference_as_percent_of_the_mean_size": 3.3, "mean_absolute_difference_in_changes_between_members_as_percent_of_their_mean_size": 6.6}, "rev-vdW-DF2 against r²SCAN+rVV10": {"on_each_member's_sign": {"agree": 6, "disagree": 0}, "on_each_pair's_order": {"agree": 15, "disagree": 0}, "mean_difference": 0.283, "mean_absolute_difference_as_percent_of_the_mean_size": 9.4, "mean_absolute_difference_in_changes_between_members_as_percent_of_their_mean_size": 8.1}, "ωB97M-V against r²SCAN+rVV10": {"on_each_member's_sign": {"agree": 3, "disagree": 0}, "on_each_pair's_order": {"agree": 3, "disagree": 0}, "mean_difference": -0.113, "mean_absolute_difference_as_percent_of_the_mean_size": 2.5, "mean_absolute_difference_in_changes_between_members_as_percent_of_their_mean_size": 2.1}, "RPBE against r²SCAN+rVV10": {"on_each_member's_sign": {"agree": 6, "disagree": 0}, "on_each_pair's_order": {"agree": 14, "disagree": 1}, "mean_difference": 0.222, "mean_absolute_difference_as_percent_of_the_mean_size": 7.5, "mean_absolute_difference_in_changes_between_members_as_percent_of_their_mean_size": 9.4}}}]}